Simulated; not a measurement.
{"formula": "SrZrPd2Sb2", "space_group": "P-3m1", "property": "band gap", "method": {"name": "HSE06, without phonons or spin–orbit coupling, but for the values that name the coupling", "program": "dft", "known_error": "In our tests HSE06 closed several narrow gaps, of up to 0.3 eV, and an optical one of 0.75 eV. A zero can also be false where the real crystal has a lower symmetry."}, "values": {"band_gap_eV": 0.0, "band_gap_with_spin_orbit_eV": 0.0}, "structure": {"cell": {"a": 4.553, "c": 7.91}, "sites": [["Sr", "1a", 0, 0, 0], ["Zr", "1b", 0, 0, 0.5], ["Pd", "2d", "1/3", "2/3", 0.3523], ["Sb", "2d", "1/3", "2/3", 0.7318]], "relaxed_in": "r²SCAN", "starting_structure": "a calculated one from the Alexandria database"}, "ground_state": {"method": "r²SCAN", "program": "dft", "energy_above_hull_meV_per_atom": 8, "band_gap_eV": 0.0, "band_gap_with_spin_orbit_eV": 0.0, "magnetic_order": "none"}, "notes_on_the_results": {"notes": ["When HSE06 is made self-consistent with spin–orbit coupling, there is still no gap."]}, "run_times": {"this_property": ["HSE06 single point with band energies (6 atoms, 144 k-points, bands at 4 k-points): 26 s on 16 vCPUs (AMD EPYC).", "r²SCAN+SOC single point with band energies (6 atoms, 243 k-points, with a search for the band edges over many further k-points): 9 s on 16 vCPUs (AMD EPYC).", "HSE06+SOC single point (6 atoms, 144 k-points): 1.9 min on 16 vCPUs (AMD EPYC).", "Together these used 39 vCPU-minutes."]}}